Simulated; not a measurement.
{"formula": "Zr3NbRu2", "space_group": "P4/mmm", "property": "Mössbauer parameters", "of": {"nucleus": "99Ru"}, "method": {"name": "r²SCAN", "program": "dft", "known_error": "In our tests its isomer shifts missed 11 measured ones by 0.06 mm/s on average, of a range of 1.9."}, "notes": ["The parameters are for atoms at rest. Velocities are for the γ ray of 89.4 keV. The coupling is eQVzz, for the excited level's tabulated quadrupole moment Q of +231 mb (Stone, IAEA, INDC(NDS)-0833, 2021).", "The isomer shift is against Ru metal, from the density at the nucleus by a straight line that is fitted to the measured shifts of 11 sites. Four of those are complex ions, which we calculated in salts of our own choice. We haven't compared this nucleus's calculated couplings with measured ones."], "structure": {"cell": {"a": 3.265, "c": 10.307}, "sites": [["Zr", "1a", 0, 0, 0], ["Zr", "2g", 0, 0, 0.3162], ["Nb", "1d", 0.5, 0.5, 0.5], ["Ru", "2h", 0.5, 0.5, 0.1574]], "relaxed_in": "r²SCAN", "starting_structure": "a calculated one from the Alexandria database"}, "values": {"sites": {"Ru": {"isomer_shift_mm_per_s": -0.04, "quadrupole_coupling_mm_per_s": -0.11, "Vzz_1e21_V_per_m2": -1.4, "asymmetry": 0, "Vzz_axis": "along c"}}}, "ground_state": {"method": "r²SCAN", "program": "dft", "energy_above_hull_meV_per_atom": 48, "magnetic_order": "none"}, "notes_on_the_results": {"notes": ["By Löwdin's projections, Ru's d orbitals hold 7.43 electrons, and dxy + dx²−y² − (dxz + dyz)/2 − dz² is 0.00, with z along the axis of Vzz. These counts move charge from anions to cations, so they compare only between sites with like neighbours, and to about 0.03 electron. A positive imbalance makes Vzz more positive, but uneven p orbitals, which aren't counted, often outweigh it."]}, "run_times": {"this_property": ["r²SCAN single point with electric field gradients (6 atoms, 3,528 k-points): 10 s on 16 vCPUs (AMD EPYC).", "r²SCAN single point with electric field gradients (6 atoms, 1,800 k-points): 19 s on 4 vCPUs (AMD EPYC).", "r²SCAN single point (6 atoms, 768 k-points): 11 s on 4 vCPUs (AMD EPYC).", "Together these used 4.7 vCPU-minutes."]}}